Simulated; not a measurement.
{"formula": "K2CeMgTe4", "space_group": "P2/m", "property": "spin–orbit splittings at the band edges", "method": {"name": "r²SCAN with spin–orbit coupling", "program": "dft", "known_error": "In our tests on 11 semiconductors with no atom heavier than tellurium, r²SCAN's split-off energies were typically 5% under the measured ones (in Carrier and Wei, arXiv:cond-mat/0403409), while its gaps are usually too narrow, and its spin splittings have had only one test against measurement (Sakano et al., arXiv:1205.3005)."}, "notes": ["The bands, and so the gap, were made self-consistent with spin–orbit coupling, with no atom moved.", "The crystal has an inversion, which with time reversal keeps every level twofold, so no band's spins are split.", "Coordinates of k are in the reciprocal axes of the conventional cell.", "The remaining notes are on the crystal's structure and ground state.", "r²SCAN leaves the 4f electron of trivalent Ce at the Fermi level, which can make an insulator a metal. A partly filled 4f shell has several states in r²SCAN, and a calculation can end in one that is up to 0.1 eV per atom above the lowest.", "Without spin–orbit coupling, a narrow gap in r²SCAN+rVV10 of a compound of Sb, Te, Hg or Tl can be too wide as well as too narrow.", "With spin–orbit coupling a gap in r²SCAN+rVV10 is usually too narrow, so it needn't be nearer the real one than the gap without."], "caution": "The crystal's structure or ground state is in some doubt; see the notes after the results.", "structure": {"cell": {"a": 7.617, "b": 4.482, "c": 8.493, "beta": 108.04}, "sites": [["K", "1a", 0, 0, 0], ["K", "1e", 0.5, 0.5, 0], ["Ce", "1f", 0, 0.5, 0.5], ["Mg", "1g", 0.5, 0, 0.5], ["Te", "2m", 0.2403, 0, 0.7118], ["Te", "2n", 0.2712, 0.5, 0.2988]], "relaxed_in": "r²SCAN+rVV10", "starting_structure": "a calculated one from the Alexandria database"}, "values": {"r²SCAN_gap_without_the_coupling_eV": 0.66, "r²SCAN_gap_with_the_coupling_eV": 0.49, "valence_top_at": "Γ", "conduction_bottom_at": "zone-boundary point k = (0.5, 0.5, 0)", "valence_spin_splitting_meV": 0, "valence_spin_splitting_coefficient_α_eV_Å": 0, "conduction_spin_splitting_meV": 0, "conduction_spin_splitting_coefficient_α_eV_Å": 0}, "ground_state": {"method": "r²SCAN+rVV10", "program": "dft", "energy_above_hull_meV_per_atom": 64, "magnetic_order": "none"}, "notes_on_the_results": {"notes": ["Without the coupling, the conduction edge at the zone-boundary point k = (0, 0, 0.5) has three levels within 196 meV. With it, the second pair of levels there lies 216 meV higher than the first, and the third 299 meV higher. The closest fit to one threefold level has a split-off energy of 205 meV. That doesn't count as a value, since they may be unrelated f levels of Ce.", "Without the coupling, the valence edge isn't a threefold level that lies clear of the other bands, so it gets no split-off energy.", "The remaining notes are on the crystal's structure and ground state.", "Its Ce comes out tetravalent, with no moment, which is doubtful in a compound without N, O, F or Cl: in our tests Ce was trivalent in all 30 such compounds that had a gap and a measured structure, though most of their formulas ask for that. So the real crystal, if it exists, may have moments on Ce, and then a narrower gap or none, whatever the method's usual error."]}, "run_times": {"this_property": ["r²SCAN single point, 2 runs (8 atoms): 10 s (36 k-points) and 22 s (140 k-points) on 4 vCPUs (Intel Xeon).", "r²SCAN single point with band energies (8 atoms, 96 k-points, bands at 157 k-points): 15 s on 16 vCPUs (Intel Xeon).", "r²SCAN single point with band energies (8 atoms, 96 k-points, bands at 59 k-points): 45 s on 4 vCPUs (Intel Xeon).", "r²SCAN+SOC single point with band energies (8 atoms, 54 k-points, with a search for the band edges over many further k-points): 15 s on 16 vCPUs (Intel Xeon).", "Together these used 13 vCPU-minutes."]}}